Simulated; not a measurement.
{"formula": "K2BiNpS4", "space_group": "P2/m", "property": "Bader charges", "method": {"name": "r²SCAN+rVV10, with Bader's analysis of the density", "program": "our DFT code", "known_error": "In our tests on over 100 crystals, our DFT code's and VASP's mean charges of an element differed by 0.01 e in the median, and by about 0.3 e at most, in perchlorates, where our DFT code's match a calculation with all the electrons."}, "notes": ["Sites are numbered by element in the order of the structure's list, and are given only where an element's atoms differ by 0.05 e or more.", "A Bader charge is not an oxidation state: in a salt it's usually smaller, and in an alloy it also counts how the atoms share the space.", "Our own script averages the atoms' charges, and gives any maximum of the density on a bond between two like atoms of a non-metal or metalloid to those atoms.", "The values leave out spin–orbit coupling.", "The remaining notes are on the crystal's structure and ground state.", "A partly filled 5f shell has several states in r²SCAN, and a calculation can end in one that is up to 0.1 eV per atom above the lowest, with another gap and another ranking of the magnetic orders.", "The ground state's moments on neptunium are the spins alone, without the orbital moments that spin–orbit coupling brings. The real moments on neptunium, and their order, may be quite different, or they may vanish.", "r²SCAN puts the filled 5f levels of neptunium too high and the empty ones too low, so the real gap may be much wider than r²SCAN's.", "The ground state's two gaps alone don't show whether spin–orbit coupling has inverted the bands.", "With spin–orbit coupling a gap in r²SCAN+rVV10 is usually too narrow, unless the bands are inverted, so it needn't be nearer the real one than the gap without.", "r²SCAN+rVV10 can choose the wrong magnetic order, or give one to a crystal that really has none."], "values": {"mean_charges_e": {"K": 0.8, "Bi": 1.37, "Np": 1.88, "S": -1.21}, "charges_of_unlike_sites_e": {"S1": -1.17, "S2": -1.25}, "mean_basin_volumes_Å3": {"K": 20.9, "Bi": 22.4, "Np": 21.4, "S": 32.6}}, "structure": {"cell": {"a": 7.167, "b": 4.136, "c": 7.661, "beta": 108.08}, "sites": [["K", "1a", 0, 0, 0], ["K", "1e", 0.5, 0.5, 0], ["Bi", "1f", 0, 0.5, 0.5], ["Np", "1g", 0.5, 0, 0.5], ["S", "2m", 0.2392, 0, 0.7118], ["S", "2n", 0.2652, 0.5, 0.2894]], "relaxed_in": "r²SCAN+rVV10", "starting_structure": "a calculated one from the Alexandria database"}, "ground_state": {"method": "r²SCAN+rVV10", "program": "our DFT code", "energy_above_hull_meV_per_atom": 0, "magnetic_order": "antiferromagnetic"}, "run_times": {"this_property": ["Our DFT code, r²SCAN+rVV10 single point with Bader charges (16 atoms, 100 k-points, spin-polarised): 58 s on 16 vCPUs (Intel Xeon)."]}}